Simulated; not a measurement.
{"formula": "Cu5V2O10", "space_group": "P2_1/c", "property": "band gap and magnetic moments under pressure", "method": {"name": "r²SCAN, from cells of slightly less and more volume with the shape and atoms relaxed, at 0 K", "program": "dft", "known_error": "In our tests of r²SCAN on nine mostly stiff crystals without moments, the gap's dE/d ln V was on average 1.0 eV from the measured one and its dE/dP 7 meV per GPa, though a soft crystal's error per GPa can be many times that, and those tests say nothing of a magnet's slopes."}, "notes": ["The remaining notes are on the crystal's structure and ground state.", "r²SCAN can choose the wrong magnetic order, or give one to a crystal that really has none."], "caution": "Some of these results are doubtful; see the notes after them.", "values": {"gap_slope_with_pressure_meV_per_GPa": -39.7, "gap_slope_with_log_volume_eV": 2.14, "least_direct_gap_slope_with_log_volume_eV": null, "log_moment_slope_with_log_volume": 0.12, "hydrostatic_bulk_modulus_GPa": 53.9}, "structure": {"cell": {"a": 8.376, "b": 6.183, "c": 16.195, "beta": 108.29}, "sites": [["Cu", "4e", 0.0245, 0.0704, 0.0875], ["Cu", "4e", 0.0609, 0.576, 0.1033], ["Cu", "4e", 0.159, 0.1333, 0.7812], ["Cu", "4e", 0.2696, 0.2339, 0.9806], ["Cu", "4e", 0.3688, 0.1991, 0.6727], ["V", "4e", 0.2164, 0.669, 0.8309], ["V", "4e", 0.4358, 0.6865, 0.6066], ["O", "4e", 0.0382, 0.1926, 0.9743], ["O", "4e", 0.0737, 0.6544, 0.7277], ["O", "4e", 0.1317, 0.1991, 0.6604], ["O", "4e", 0.1716, 0.0465, 0.3919], ["O", "4e", 0.1878, 0.5797, 0.3744], ["O", "4e", 0.2928, 0.6198, 0.1133], ["O", "4e", 0.3328, 0.0649, 0.0855], ["O", "4e", 0.3962, 0.1594, 0.7978], ["O", "4e", 0.4055, 0.6502, 0.8199], ["O", "4e", 0.4901, 0.2473, 0.4739]], "relaxed_in": "r²SCAN", "starting_structure": "a measured one from the Crystallography Open Database"}, "ground_state": {"method": "r²SCAN", "program": "dft", "energy_above_hull_meV_per_atom": 14, "band_gap_eV": 0.76, "magnetic_order": "ferrimagnetic"}, "notes_on_the_results": {"notes": ["With 2% less and more volume (steps of 0.02 in ln V), and the shape and atoms relaxed, in the same magnetic order, the pressure changes by +1.03 and −1.13 GPa, which is a bulk modulus of 53.9 GPa. Each 1% of volume changes a by 0.09%, b by 0.44% and c by 0.48%, and the angles too.", "The r²SCAN gap changes by −47 meV when squeezed and by +39 meV when stretched, so dE/d ln V is 2.14 eV and dE/dP is −39.7 meV per GPa.", "The least direct gap changes by −41 meV when squeezed and by +24 meV when stretched. Those make no single slope. The squeezed side alone gives a dE/d ln V of 2.04 eV and the stretched side 1.21, and neither counts as a result.", "The integral of the spin density's size, which is 0.26 μB per atom, changes by −0.25% when squeezed and by +0.23% when stretched, so d ln m/d ln V is 0.12. The net moment doesn't change.", "The remaining notes are on the crystal's structure and ground state.", "Without a U, the gap in r²SCAN of a compound with moments on an open d shell can be several times too narrow."]}, "run_times": {"this_property": ["r²SCAN relaxation in a fixed cell, 9 runs (68 atoms, 48 k-points, spin-polarised): from 2.8 min (2 steps) to 6.6 min (6 steps) on 16 vCPUs (AMD EPYC), summing to 41 min.", "r²SCAN single point with band energies, 3 runs (68 atoms, 48 k-points, bands at 28 k-points, spin-polarised): 2.0 to 2.1 min each on 16 vCPUs (AMD EPYC), summing to 6.1 min.", "Together these used 13 vCPU-hours."]}}